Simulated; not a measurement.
{"formula": "TlPr(SeO3)2", "space_group": "C2/c", "property": "band gap", "method": {"name": "HSE06, without phonons or spin–orbit coupling, but for the values that name the coupling", "program": "our DFT code", "known_error": "In our tests on crystals other than halides to which it gave 4 to 6 eV, HSE06 missed 14 measured band gaps by 0.4 eV on average, nearly always too narrow, and 28 edges of absorption by as much, either way."}, "notes": ["HSE06's band edges were sought on its k-mesh, at points where the ground state's bands lie at or near their edges, and where its own levels pointed to a narrower gap. So a place that symmetry doesn't fix is usually taken from those bands, and is only rough.", "Real 4f levels can lie within the gap, and absorb light below it.", "Coordinates of k are in the reciprocal axes of the conventional cell.", "The remaining notes are on the crystal's structure and ground state.", "Pr is calculated as trivalent, with its 4f electrons held in the core, so their moment and levels are left out. Its PAW file is pslibrary's, regenerated with an added f projector that was set by agreement with VASP.", "Pr's filled 4f level can really lie above the anions' bands, and narrow the gap greatly. Pr₂O₃'s measured optical gap is 3.9 eV (quoted by Boust et al., arXiv:2110.00400), while in our test HSE06 gave 5.3 with Pr's 4f shell frozen.", "The ground state's values with spin–orbit coupling are our DFT code's without it, plus the changes that VASP finds in r²SCAN, since our DFT code can't add it with our PAW files that hold 4f electrons in the core."], "values": {"band_gap_eV": 4.84, "gap_type": "indirect, but nearly direct", "valence_top_at": "near k = (0.26, 0, 0.06)", "conduction_bottom_at": "near k = (0.34, 0, −0.35)", "least_direct_gap_eV": 4.86, "least_direct_gap_at": "near k = (0.34, 0, −0.35)", "band_gap_with_spin_orbit_eV": 4.77, "least_direct_gap_with_spin_orbit_eV": 4.79}, "structure": {"cell": {"a": 8.682, "b": 10.795, "c": 7.788, "beta": 107.72}, "sites": [["Tl", "4e", 0, 0.1596, 0.25], ["Pr", "4e", 0, 0.5564, 0.25], ["Se", "8f", 0.2052, 0.1244, 0.8014], ["O", "8f", 0.0921, 0.3871, 0.0722], ["O", "8f", 0.1873, 0.2747, 0.7394], ["O", "8f", 0.2252, 0.0471, 0.6205]], "relaxed_in": "r²SCAN", "starting_structure": "a calculated one from the Alexandria database"}, "ground_state": {"method": "r²SCAN", "program": "our DFT code", "energy_above_hull_meV_per_atom": 10, "band_gap_eV": 4.05, "band_gap_with_spin_orbit_eV": 3.98, "magnetic_order_without_4f_moments": "none"}, "notes_on_the_results": {"notes": ["The gap with spin–orbit coupling is HSE06's, less the 0.07 eV that the coupling takes from the gap in VASP's r²SCAN on this structure. That is only an estimate. The least direct gap with it is estimated in the same way. The coupling can't be added in our DFT code, since our PAW files with 4f electrons in the core are only scalar-relativistic."]}, "run_times": {"this_property": ["Our DFT code, HSE06 single point with band energies (20 atoms, 18 k-points, bands at 7 k-points): 2.5 min on 16 vCPUs (Intel Xeon)."]}}